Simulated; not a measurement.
{"formula": "Y3CuO6", "space_group": "P-1", "property": "band gap", "method": {"name": "HSE06, without phonons or spin–orbit coupling, but for the values that name the coupling", "program": "dft", "known_error": "In our one test on a compound with trivalent Cu, Ag or Au, the mixed-valent AgO, HSE06's gap was a few tenths of an eV narrower than the measured one, though it often overstates other metals' gaps between d levels."}, "notes": ["If this gap lies between the filled and the empty d levels of Cu, HSE06 may overstate it, since in pyrite it sets such levels over 1 eV farther apart than GW does (Zhang and Jiang, 2021, Front. Chem. 9, 747972).", "Coordinates of k are in the reciprocal axes of the conventional cell."], "values": {"band_gap_eV": 2.26, "gap_type": "indirect", "valence_top_at": "Γ", "conduction_bottom_at": "zone-boundary point k = (0, 0.5, 0)", "least_direct_gap_eV": 2.51, "least_direct_gap_at": "zone-boundary point k = (0, 0.5, 0)", "band_gap_with_spin_orbit_eV": 2.26}, "structure": {"cell": {"a": 3.578, "b": 5.394, "c": 6.826, "alpha": 91.11, "beta": 102.28, "gamma": 91.51}, "sites": [["Y", "1a", 0, 0, 0], ["Y", "2i", 0.3908, 0.468, 0.73], ["Cu", "1b", 0, 0, 0.5], ["O", "2i", 0.1236, 0.8049, 0.3019], ["O", "2i", 0.15, 0.2904, 0.3881], ["O", "2i", 0.4798, 0.7428, 0.9788]], "relaxed_in": "r²SCAN", "starting_structure": "a calculated one from the Open Quantum Materials Database"}, "ground_state": {"method": "r²SCAN", "program": "dft", "energy_above_hull_meV_per_atom": 20, "band_gap_eV": 1.13, "magnetic_order": "none"}, "notes_on_the_results": {"notes": ["Spin–orbit coupling doesn't change the gap in r²SCAN on this structure, and so is taken not to change HSE06's.", "In hindsight, the test on AgO probably shows no error of HSE06's."]}, "run_times": {"this_property": ["HSE06 single point with band energies (10 atoms, 128 k-points, bands at 1 k-point): 73 s on 16 vCPUs (AMD EPYC).", "r²SCAN+SOC single point with band energies (10 atoms, 84 k-points, with a search for the band edges): 97 s on 16 vCPUs (Intel Xeon).", "Together these used 45 vCPU-minutes.", "Of these, the runs added for a study of the band edges with spin–orbit coupling used 26 vCPU-minutes."]}}